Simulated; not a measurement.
{"capacitor": "A film of polar (Pca2₁) Hf₀.₅Zr₀.₅O₂ (001), 8 cation planes thick, at the polar bulk's lattice, between CoAl(110) electrodes", "model": "It's a periodic stack at 0 K, which starts as one domain with abrupt, coherent interfaces, though the search may move their outermost anions. One slab of the electrode joins the film's top to the next image's bottom, which shorts the capacitor. The cell's area is 79.2 Å², each plane has 6 of the film's cations, and the electrodes are strained onto it. The alloy is one ordered arrangement, with the same composition in every layer, so its gap can differ from a random alloy's. Unless a change is named, the film starts stoichiometric, with each face ending in half of a plane of O, one for each outermost cation. Polarisation is counted from the cubic fluorite's, with every O kept between its two planes of cations.", "method": "Plane-wave PAW DFT in VASP 6.6.1 at 520 eV, with 2 irreducible k-points, Gaussian smearing of 0.15 eV and no spin. For each face the learned potential PET-MAD proposed structures, from a basin-hopping search of the registry and the outermost atoms' places, at one orientation of the electrode. Where it found several low ones, they were ranked by three DFT steps each, in a film of 6 cation planes whose middle was held as in the bulk. The whole stack's atoms and its third cell vector were then relaxed in r²SCAN+rVV10, with PET-MAD proposing the steps. Every other method is a single point on that structure. A barrier is the distance from the Fermi level to the film's band edge, extrapolated to its outermost cations along the straight line of the electrostatic potential at its middle's atoms, whose slope is the field. In a polar (001) fluorite that line is fitted with a tail from each face, which falls to 31% a plane, so its field is the one that the middle would have without the faces' distortions. r²SCAN+rVV10's edges are those of a crystal that repeats the film's middle, on a Γ-centred mesh and without spin–orbit coupling. Each other method's edges are those, moved by its difference from r²SCAN+rVV10 in the bulk. r²SCAN+rVV10, PBEsol, LDA and RPBE, whose gaps are too small, are each self-consistent in the whole stack. The values with HSE06's edges keep r²SCAN+rVV10's potential and Fermi level in the stack. The polarisation is the Berry phase of the crystal that repeats the middle, and the displacement field adds the electrons' response to the film's field, by PBEsol's optical permittivity. A layer's offset is null where it lacks a fifth or more of the bulk's anions. A contact is a pair within 1.2 times the sum of its covalent radii, and isn't a bond where anions lie between two metals.", "known_errors": "These ideal interfaces miss our marks against measured ones, which are rough, oxidised and full of defects. Our 52 barriers with HSE06's edges are a mean of 0.6 eV (28%) off, counting three that we couldn't calculate as wholly wrong, and their changes between electrodes 0.47 eV (94%), with 71% of signs right. In GaN the Fermi level always came out too near the valence band, by up to 1.2 eV. In our own tests, HSE06 in the whole stack differed from its edges alone by a mean of 0.15 eV, and by up to 0.7 (25%). An electrode twice as thick moved two stacks' barriers by up to 0.07 eV (3%), and Quantum ESPRESSO matched VASP's PBEsol barriers to a mean of 0.01 eV (under 1%). The barriers' changes on switching also miss our mark. Eight are a mean of 0.7 eV (130%) from measured ones, which is worse than guessing no change. SrRuO₃'s screening length on BaTiO₃ is 2.1 and 3.4 times two measured ones. An electrode twice as thick moved two stacks' changes by 0.05 eV (14 and 10%). Faces of nearly the same energy can have very different barriers, and the search can miss a lower one. Between HfO₂, Hf₀.₅Zr₀.₅O₂ and ZrO₂ on one electrode, beyond the usual shift between those films, 30% of the barriers differed by over 0.25 eV (14% of their mean), and the worst by 2.5 eV, which can reverse the change on switching. So such a difference may come from the face that was found, and not from the film or electrode.", "numerical_checks": "The relaxation took 47 DFT points, and left a largest force of 0.029 eV/Å. With the faces' tails fitted, r²SCAN+rVV10's voltage across the film, as the top's barrier less the bottom's, is 1.18 V, where a plain line gives 0.85. A single point with spin ended with moments of up to 1.15 µB, on Co, and an energy 0.269 eV a cell lower. A finer k-mesh moves PBEsol's barriers by up to 0.026 eV (0.6% of its gap), and the voltage across the film from 1.069 to 1.097 V (by 3%). Spin moves r²SCAN+rVV10's barriers by up to 0.114 eV (2.5% of its gap), and the voltage across the film from 1.178 to 1.279 V (by 9%).", "doubts": ["The electrode is strained by up to 6.9%."], "the_film's_bulk": {"lattice": "stress-free", "atoms_in_its_cell": 12, "that_cell's_r²SCAN+rVV10_edges_A": [5.245, 5.035, 5.057], "angles_deg": [90.0, 90.0, 90.0], "gaps_eV": {"r²SCAN+rVV10": 4.59, "PBEsol": 4.03, "LDA": 3.97, "RPBE": 4.14, "TASK": 5.33, "HSE06": 5.75}, "the_polar_phase's_r²SCAN+rVV10_polarisation_across_the_film_uC_per_cm2": 54.7, "its_PBEsol_optical_permittivity": 5.22}, "the_electrodes": {"crystal": "CsCl-type CoAl", "face": "CoAl(110)", "r²SCAN+rVV10_bulk_a_b_c_A": [2.817, 2.817, 2.817], "principal_strains_to_fit_the_film_percent": [-5.2, -6.9], "atomic_planes": 5, "atoms_in_its_first_plane": {"Al": 8, "Co": 8}}, "on_switching": {"about": "The downward state is the upward one inverted. Each polarity has its own lowest interfaces, so these include any change in their bonding or registry, which a real electrode may not follow. The effective screening length is ε₀ times the barrier's change over the displacement field's, and is negative where that bonding outweighs the imperfect screening.", "either_electrode": {"electron_barrier_with_the_polarisation_pointing_away_less_towards_it_eV": {"r²SCAN+rVV10": -1.18, "PBEsol": -1.07, "LDA": -1.09, "RPBE": -1.12, "the_methods_agree_in_sign": "yes", "PBEsol_on_a_finer_k-mesh": -1.1, "r²SCAN+rVV10_with_spin": -1.28}, "r²SCAN+rVV10_effective_screening_length_A": -0.076}}, "polarised_upwards": {"outcome": "It stays polar, with 119% of the bulk's polarisation across its middle.", "between_the_outermost_cation_planes_A": 17.48, "barriers_at_the_bottom_and_top_eV": {"HSE06's edges on r²SCAN+rVV10's line-up": {"for_electrons": [1.69, 2.87], "for_holes": [4.1, 2.92]}, "r²SCAN+rVV10": {"for_electrons": [1.27, 2.44], "for_holes": [3.37, 2.19]}, "PBEsol": {"for_electrons": [1.08, 2.15], "for_holes": [2.98, 1.91]}, "LDA": {"for_electrons": [0.99, 2.09], "for_holes": [3.02, 1.92]}, "RPBE": {"for_electrons": [1.11, 2.22], "for_holes": [3.07, 1.95]}, "PBEsol_on_a_finer_k-mesh": {"for_electrons": [1.05, 2.15], "for_holes": [3.01, 1.91]}, "r²SCAN+rVV10_with_spin": {"for_electrons": [1.28, 2.56], "for_holes": [3.35, 2.08]}}, "upward_field_in_the_film_MV_per_cm": {"r²SCAN+rVV10": 6.7, "PBEsol": 6.1, "LDA": 6.3, "RPBE": 6.4}, "r²SCAN+rVV10_in_the_middle": {"upward_polarisation_of_its_structure_at_no_field_uC_per_cm2": 65.4, "upward_displacement_field_uC_per_cm2": 68.5, "strain_across_the_film_percent": -0.5}, "r²SCAN+rVV10_cation_planes_from_the_bottom": {"height_A": [0.0, 2.51, 5.04, 7.56, 10.08, 12.59, 15.07, 17.48], "cations'_offset_above_their_layer's_anions_A": [null, 0.33, 0.34, 0.34, 0.35, 0.35, 0.37, null], "that_offset_in_the_bulk_A": [0.29, 0.29, 0.29, 0.29, 0.29, 0.29, 0.29, 0.29], "states_at_the_Fermi_level_per_eV_and_cation": [0.031, 0.0021, 9.5e-05, 9.1e-06, 2.5e-05, 0.00036, 0.0036, 0.061], "cations'_mean_Bader_charge_e": [2.54, 2.67, 2.67, 2.67, 2.67, 2.67, 2.67, 2.37]}, "r²SCAN+rVV10_interfaces": {"bottom": {"outermost_cations_to_the_electrode's_first_plane_A": 2.83, "that_plane's_buckling_A": 0.84, "outermost_non-metals'_heights_beyond_those_cations_A": {"O": [1.22, 1.23, 1.26, 1.26, 1.41, 1.43]}, "contacts_from_the_film_to_the_electrode": [{"pair": "O–Al", "per_nm2": 10.1, "shortest_and_mean_A": [1.85, 1.92]}, {"pair": "O–Co", "per_nm2": 7.6, "shortest_and_mean_A": [1.93, 1.98]}, {"pair": "Zr–Al", "per_nm2": 6.3, "shortest_and_mean_A": [2.94, 3.15]}, {"pair": "Hf–Al", "per_nm2": 8.8, "shortest_and_mean_A": [3.1, 3.28]}, {"pair": "Hf–Co", "per_nm2": 5.0, "shortest_and_mean_A": [3.15, 3.17]}, {"pair": "Zr–Co", "per_nm2": 5.0, "shortest_and_mean_A": [3.21, 3.28]}], "Bader_charge_of_the_electrode's_nearer_half_e_per_nm2": 4.83, "outermost_non-metals'_mean_Bader_charges_e": {"O": -1.46}, "search": "PET-MAD relaxed 192 structures, and DFT tried 4. In J/m² over the chosen one they had 0.00, 0.05, 0.08, 0.09 in r²SCAN+rVV10, roughly, and 0.00, 0.05, 0.07, 0.10 on PET-MAD."}, "top": {"outermost_cations_to_the_electrode's_first_plane_A": 2.44, "that_plane's_buckling_A": 1.03, "outermost_non-metals'_heights_beyond_those_cations_A": {"O": [-0.01, 0.02, 0.17, 0.26, 0.47, 0.47]}, "contacts_from_the_film_to_the_electrode": [{"pair": "O–Al", "per_nm2": 2.5, "shortest_and_mean_A": [1.92, 1.93]}, {"pair": "O–Co", "per_nm2": 5.0, "shortest_and_mean_A": [2.02, 2.03]}, {"pair": "Zr–Co", "per_nm2": 10.1, "shortest_and_mean_A": [2.73, 3.08]}, {"pair": "Hf–Co", "per_nm2": 10.1, "shortest_and_mean_A": [2.76, 3.11]}, {"pair": "Zr–Al", "per_nm2": 10.1, "shortest_and_mean_A": [2.8, 3.09]}, {"pair": "Hf–Al", "per_nm2": 10.1, "shortest_and_mean_A": [2.81, 3.11]}], "the_film_is_reconstructed_here": "Its atoms under the outermost cations lie up to 0.5 Å from the bulk's sites.", "Bader_charge_of_the_electrode's_nearer_half_e_per_nm2": -1.09, "outermost_non-metals'_mean_Bader_charges_e": {"O": -1.33}, "search": "PET-MAD relaxed 192 structures, and DFT tried 4. In J/m² over the chosen one they had 0.05, 0.04, 0.00, 0.06 in r²SCAN+rVV10, roughly, and -0.02, -0.01, 0.00, 0.04 on PET-MAD."}}, "r²SCAN+rVV10_structure": {"formula": "O96Hf24Zr24Al40Co40", "cell_A": [[5.245, 0.0, 0.0], [0.005, 15.105, 0.0], [0.7, 3.285, 31.128]], "only_these_atoms_are_printed": "those from 0.7 Å inside the outermost cations' planes to 3.7 Å outside", "atoms_x_y_z_A": "Co 1.19 1.66 -3.06; Al 4.98 15.03 -3.04; Co 3.51 1.66 -3.04; Co 1.06 13.11 -2.99; Co 3.65 13.10 -2.98; Co 3.68 9.42 -2.95; Co 1.03 9.42 -2.93; Al 2.35 11.24 -2.89; Al 2.36 7.46 -2.89; Al 4.98 11.28 -2.88; Co 1.00 5.62 -2.81; Co 3.71 5.61 -2.80; Al 2.35 3.69 -2.79; Al 4.97 3.45 -2.69; Al 4.98 7.50 -2.30; Al 2.36 14.96 -2.22; O 1.02 4.10 -1.43; O 3.65 4.11 -1.41; O 3.66 8.49 -1.26; O 1.04 14.01 -1.26; O 3.60 14.01 -1.23; O 0.94 8.49 -1.22; Zr 2.40 2.58 -0.07; Hf 5.01 9.88 -0.07; Zr 2.38 12.66 -0.07; Hf 5.01 4.97 0.01; Hf 5.01 14.97 0.07; Zr 2.38 7.63 0.13; O 3.27 10.92 0.52; O 0.62 11.64 0.56; O 0.68 1.61 0.60; O 3.28 0.92 0.64; O 3.28 5.93 0.70; Hf 0.09 12.63 17.41; Hf 0.09 2.48 17.44; Zr 2.68 4.97 17.44; O 4.80 10.69 17.47; Zr 2.70 15.08 17.49; O 2.18 6.94 17.50; Hf 0.17 7.60 17.52; Zr 2.79 10.00 17.55; O 2.02 11.91 17.65; O 4.60 5.73 17.74; O 4.58 0.70 17.94; O 1.96 1.80 17.95; Al 0.16 10.51 19.28; Al 2.80 7.11 19.32; Co 1.75 12.47 19.60; Co 4.37 5.12 19.67; Co 4.41 1.27 19.87; Co 1.78 1.22 19.88; Al 0.46 14.41 19.95; Al 3.08 3.18 19.95; Co 1.78 5.09 20.02; Co 4.42 12.52 20.03; Co 4.23 8.73 20.07; Co 1.60 8.91 20.08; Al 0.46 3.23 20.13; Al 3.08 14.36 20.17; Al 0.40 6.96 20.28; Al 3.02 10.68 20.31"}}, "notes_on_the_results": {"doubts": ["In this stack, spin moves r²SCAN+rVV10's barriers by up to 0.114 eV (2.5% of its gap), and the voltage across the film from 1.178 to 1.279 V (by 9%)."]}, "run_times": ["r²SCAN+rVV10 relaxation of the film's bulk crystal in VASP (12 atoms): 974 s on 32 vCPUs (AMD EPYC).", "r²SCAN+rVV10, PBEsol, LDA, RPBE, TASK band edges of the film's bulk crystal in VASP (12 atoms): 110 s on 32 vCPUs (AMD EPYC).", "HSE06 band edges of the film's bulk crystal in VASP (12 atoms): 2,856 s on 32 vCPUs (AMD EPYC).", "r²SCAN+rVV10 Berry phases and PBEsol optical permittivity of the film's bulk crystal in VASP (12 atoms): 1,084 s on 32 vCPUs (AMD EPYC).", "r²SCAN+rVV10 relaxation of an electrode's bulk crystal in VASP (2 atoms): 168 s on 16 vCPUs (AMD EPYC).", "search for an interface's structure with the learned potential PET-MAD, 2 runs (152 atoms): 1,067 to 1,241 s each on 32 vCPUs (AMD EPYC).", "first relaxation of a capacitor with the learned potential PET-MAD, 8 runs (188 to 224 atoms): 20 to 85 s each on 8 vCPUs (AMD EPYC, Intel Xeon).", "r²SCAN+rVV10 relaxation of a capacitor in VASP, with steps from PET-MAD, 11 runs (188 to 224 atoms): 2,325 to 12,995 s each on 32 vCPUs (AMD EPYC, Intel Xeon).", "r²SCAN+rVV10 single point of a capacitor in VASP, with Bader charges by critic2 (224 atoms): 2,404 s on 32 vCPUs (AMD EPYC).", "PBEsol, LDA, RPBE single points of a capacitor in VASP (224 atoms): 1,947 s on 32 vCPUs (AMD EPYC).", "PBEsol single point of a capacitor in VASP (224 atoms): 1,585 s on 32 vCPUs (AMD EPYC).", "r²SCAN+rVV10 single point of a capacitor with spin in VASP (224 atoms): 5,606 s on 32 vCPUs (AMD EPYC).", "single points of a capacitor in VASP, with no result: 2,812 s on 32 vCPUs (AMD EPYC).", "r²SCAN+rVV10 band edges and Berry phase of a crystal that repeats the film's middle in VASP (12 atoms): 76 s on 32 vCPUs (AMD EPYC)."]}